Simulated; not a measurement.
{"formula": "Pt2Te3", "space_group": "R-3m", "property": "surface energy and work function", "of": {"face": "(0 0 0 1)", "termination": "Te, with Pt at 1.36 Å, Te at 2.75 Å, Te at 5.38 Å and Pt at 6.59 Å beneath it as cut"}, "method": {"name": "r²SCAN+rVV10 on a slab", "program": "dft", "known_error": "In our r²SCAN tests, work functions were 0.2 eV too low on average and up to 0.7 (37 faces of 16 crystals), and five elements' mean surface energies within 21% of measurement; compounds' are untested."}, "notes": ["The surface stress is rough: in our test on one face of a metal, it went from 0.8 to 1.9 N/m with the mesh and the thickness.", "Layers, chains or molecules can stay where the learned potential left them, with forces under the limit, so the outer atoms' moves are unsure.", "The cut breaks no bond between nearest neighbours.", "The slab is bare and stoichiometric. A learned potential (PET-OMat) chose its cut and starting positions, from which r²SCAN+rVV10 relaxed it. A reconstruction may have been missed, and no other thickness was tried.", "The values leave out spin–orbit coupling."], "structure": {"cell": {"a": 4.012, "c": 51.682}, "sites": [["Pt", "6c", 0, 0, 0.0514], ["Pt", "6c", 0, 0, 0.1526], ["Te", "6c", 0, 0, 0.255], ["Te", "6c", 0, 0, 0.3585], ["Te", "6c", 0, 0, 0.4626]], "relaxed_in": "r²SCAN+rVV10", "starting_structure": "a calculated one from the Materials Project", "slab": {"atoms": 10, "thickness_A": 17.2, "surface_cell": {"a": 4.01, "b": 4.01, "gamma": 120.0}}}, "values": {"surface_energy_J_per_m2": 0.25, "cleavage_energy_meV_per_A2": 31.7, "work_function_eV": 4.67, "tensile_surface_stress_averaged_over_directions_N_per_m": 1.1, "outer_atoms_move_out_from_slab_middle_A": {"Te": 0.06}}, "ground_state": {"method": "r²SCAN+rVV10", "program": "dft", "energy_above_hull_meV_per_atom": 0, "magnetic_order": "none"}, "notes_on_the_results": {"notes": ["The remaining notes are on the crystal's structure and ground state.", "The crystal's relaxation began in space group C2/m with 10 atoms in the primitive cell, and ended within 0.03 Å of the higher symmetry of space group R-3m."]}, "run_times": {"this_property": ["The learned potential PET-OMat, first guess at the structure, which DFT may not use (10 atoms): 7 s on 4 vCPUs (AMD EPYC).", "The learned potential PET-OMat, screening and relaxations of candidate slabs (at most 112 atoms, 14 faces): 4.2 min on 16 vCPUs (AMD EPYC).", "r²SCAN+rVV10 relaxation in a fixed cell (10 atoms, 81 k-points, cell with vacuum, 4 steps): 12 s on 16 vCPUs (AMD EPYC).", "r²SCAN+rVV10 single point, 2 runs (10 atoms): 12 s (196 k-points, cell with vacuum) and 21 s (784 k-points) on 16 vCPUs (AMD EPYC).", "Together these used 80 vCPU-minutes."]}}